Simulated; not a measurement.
{"formula": "Ba6Ca7", "space_group": "R-3m", "property": "orbital make-up of the electronic states", "method": {"name": "r²SCAN, with Löwdin's projections of the states", "program": "our DFT code", "known_error": "In our tests on 61 crystals, our DFT code and VASP agreed within 0.05 eV on a centre and 1 point on a share nine times in ten, but another choice of orbitals often changes a share by 10 to 60% of itself, and typically moves a centre by 0.1 eV, or by 0.3 for an early metal's d and 0.7 for a metal's p."}, "notes": ["Our DFT code projects the states on free atoms' orbitals, made orthogonal by Löwdin's method, and our own script averages over energy, so counts and shares are approximate.", "A shell's centre is the mean energy of the middle 80% of its filled states, over all its element's atoms, and its marks are the means around their 10% and 90% points. Its count includes its share of the bonds, so a formally empty shell has one too.", "Energies are from the Fermi level, and states are counted down to −17 eV. A shell may have gaps between its marks, so its centre is a mean and needn't be a level. Weight in a distant band can pull a mark far out, and the centre too.", "Densities of states are of both spins, and are converged to about 5%, except beside narrow peaks and in dips. Those at the Fermi level are averaged over about 0.1 eV, so beside a steep edge they take in its tail.", "The rest of the states lies in shells that aren't named, such as most elements' outer s, or in no orbital, as between the atoms. Most metals' empty p shells aren't projected on, so their neighbours' counts and shares take in part of that weight.", "The empty d shells of Ba and Ca are projected on for the shares, and not for the counts.", "The d shells of Ba and Ca are wide enough to take in part of the neighbours' states, so their weight at the Fermi level can be too high.", "These states are calculated without spin–orbit coupling, which would split Ba 5p."], "caution": "The crystal's structure or ground state is in some doubt; see the notes after the results.", "values": {"filled_shells": {"Ba 5p": {"electrons_per_atom": 6.0, "centre_eV": -14.72, "lower_mark_eV": -14.9, "upper_mark_eV": -14.6}}, "states_at_the_fermi_level_per_eV_per_atom": 0.7, "mean_states_per_eV_per_atom_in_ranges_from_the_fermi_level": {"−1.5 to 0 eV": 0.91, "−0.3 to 0 eV": 1.06, "0 to 0.3 eV": 0.84, "0 to 1.5 eV": 1.88}, "shares_at_the_fermi_level_percent": {"Ba 5d": 51, "Ca 3d": 26, "the rest": 23}, "states_at_the_fermi_level_per_eV_per_atom_of_its_element": {"Ba 5d": 0.77, "Ca 3d": 0.34}}, "structure": {"cell": {"a": 7.739, "c": 41.952}, "sites": [["Ba", "6c", 0, 0, 0.1678], ["Ba", "6c", 0, 0, 0.3495], ["Ba", "6c", 0, 0, 0.452], ["Ca", "3a", 0, 0, 0], ["Ca", "18h", 0.1668, 0.8332, 0.7417]], "relaxed_in": "r²SCAN", "starting_structure": "a calculated one from the Alexandria database"}, "ground_state": {"method": "r²SCAN", "program": "our DFT code", "energy_above_hull_meV_per_atom": 0, "magnetic_order": "ferromagnetic", "kind_of_order_is_decided_in_this_method": false}, "notes_on_the_results": {"notes": ["Within 1.5 eV of the Fermi level the density of states, per eV and atom and averaged over about 0.1 eV, is highest (2.60) at +1.00 eV. Within 1.5 eV of the Fermi level it is lowest (0.60) at the lower end of that range.", "The remaining notes are on the crystal's structure and ground state.", "The magnetic order is undecided, since no other order was obtained on this structure. DFT often gives a metal weak moments that the real one lacks, so this one's may not be real.", "A distortion to a lower symmetry shifts atoms by up to 0.09 Å, which is averaged out in the structure that is given."]}, "run_times": {"this_property": ["Our DFT code, r²SCAN single point with density of states, 2 runs (13 atoms, 6×6×6 k-mesh, 10×10×10 k-mesh for the density of states, spin-polarised): 33 min each on 16 vCPUs (AMD EPYC).", "Of these, the runs added for the analysis of the shells (methods run: r²SCAN) used 8.9 vCPU-hours.", "Of these, the runs added for the analysis of the Fermi level (methods run: r²SCAN) used 8.8 vCPU-hours.", "A calculation may also rest on runs that weren't added for it."]}}